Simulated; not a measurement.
{"formula": "LuBiO3", "space_group": "Pnma", "property": "band gap under pressure", "method": {"name": "r²SCAN, from cells of slightly less and more volume with the shape and atoms relaxed, at 0 K", "program": "dft", "known_error": "In our tests of r²SCAN on nine mostly stiff crystals without moments, the gap's dE/d ln V was on average 1.0 eV from the measured one and its dE/dP 7 meV per GPa, though a soft crystal's error per GPa can be many times that."}, "notes": ["The slopes leave out spin–orbit coupling, which can change them.", "The remaining notes are on the crystal's structure and ground state.", "With spin–orbit coupling a gap in r²SCAN is usually too narrow, so it needn't be nearer the real one than the gap without."], "caution": "Some of these results are doubtful; see the notes after them.", "structure": {"cell": {"a": 6.122, "b": 8.282, "c": 5.683}, "sites": [["Lu", "4a", 0, 0, 0], ["Bi", "4c", 0.0333, 0.25, 0.4878], ["O", "4c", 0.4538, 0.25, 0.639], ["O", "8d", 0.1828, 0.5635, 0.669]], "relaxed_in": "r²SCAN", "starting_structure": "a calculated one from the Open Quantum Materials Database"}, "values": {"gap_slope_with_pressure_meV_per_GPa": 7.2, "gap_slope_with_log_volume_eV": -0.98, "least_direct_gap_slope_with_log_volume_eV": -0.98, "hydrostatic_bulk_modulus_GPa": 136}, "ground_state": {"method": "r²SCAN", "program": "dft", "energy_above_hull_meV_per_atom": 36, "band_gap_eV": 3.34, "band_gap_with_spin_orbit_eV": 2.88, "magnetic_order": "none"}, "notes_on_the_results": {"notes": ["With 2% less and more volume (steps of 0.02 in ln V), and the shape and atoms relaxed, the pressure changes by +2.86 and −2.59 GPa, which is a bulk modulus of 136 GPa. Each 1% of volume changes a by 0.32%, b by 0.38% and c by 0.29%.", "The r²SCAN gap changes by +20 meV when squeezed and by −19 meV when stretched, so dE/d ln V is −0.98 eV and dE/dP is 7.2 meV per GPa.", "The gap stays direct, so the least direct gap has nearly the same slope.", "A slope of under 1 eV in the volume is within the method's error, so even its sign is unsure.", "The remaining notes are on the crystal's structure and ground state.", "Without spin–orbit coupling, a wide gap in r²SCAN of an oxide of Bi is typically within about 10% of the measured edge of absorption."]}, "run_times": {"this_property": ["r²SCAN relaxation in a fixed cell, 6 runs (20 atoms, 144 k-points): from 15 s (2 steps) to 48 s (5 steps) on 16 vCPUs (AMD EPYC), summing to 2.6 min.", "r²SCAN single point with band energies, 3 runs (20 atoms, 36 k-points, bands at 47 k-points): 9 to 10 s each on 16 vCPUs (AMD EPYC), summing to 28 s.", "Together these used 50 vCPU-minutes."]}}